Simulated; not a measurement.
{"formula": "Rh2GaB2", "space_group": "I4/mmm", "property": "Bader charges", "method": {"name": "r²SCAN, with Bader's analysis of the density", "program": "our DFT code", "known_error": "In our tests on over 100 crystals, our DFT code's and VASP's mean charges of an element differed by 0.01 e in the median, and by about 0.3 e at most, in perchlorates, where our DFT code's match a calculation with all the electrons."}, "notes": ["A Bader charge is not an oxidation state: in a salt it's usually smaller, and in an alloy it also counts how the atoms share the space.", "Our own script averages the atoms' charges, and gives any maximum of the density on a bond between two like atoms of a non-metal or metalloid to those atoms.", "Electrons between the atoms, as in an electride, count as an atom's unless the density has a maximum there."], "structure": {"cell": {"a": 3.011, "c": 12.215}, "sites": [["Rh", "4e", 0, 0, 0.3758], ["Ga", "2a", 0, 0, 0], ["B", "4d", 0, 0.5, 0.25]], "relaxed_in": "r²SCAN", "starting_structure": "a calculated one from the Alexandria database"}, "values": {"mean_charges_e": {"Rh": -0.51, "Ga": 0.47, "B": 0.27}, "mean_basin_volumes_Å3": {"Rh": 15.1, "Ga": 11.8, "B": 6.7}}, "ground_state": {"method": "r²SCAN", "program": "our DFT code", "energy_above_hull_meV_per_atom": 97, "magnetic_order": "none"}, "run_times": {"this_property": ["Our DFT code, r²SCAN single point with Bader charges (5 atoms, 1,600 k-points): 16 s on 4 vCPUs (Intel Xeon)."]}}